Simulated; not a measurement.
{"formula": "Bi2PtO4", "space_group": "P4/ncc", "property": "orbital make-up of the electronic states", "method": {"name": "r²SCAN, with Löwdin's projections of the states", "program": "our DFT code", "known_error": "In our tests on 61 crystals, our DFT code and VASP agreed within 0.05 eV on a centre and 1 point on a share nine times in ten, but another choice of orbitals often changes a share by 10 to 60% of itself, and typically moves a centre by 0.1 eV, or by 0.3 for an early metal's d and 0.7 for a metal's p."}, "notes": ["Our DFT code projects the states on free atoms' orbitals, made orthogonal by Löwdin's method, and our own script averages over energy, so counts and shares are approximate.", "A shell's centre is the mean energy of the middle 80% of its filled states, over all its element's atoms, and its marks are the means around their 10% and 90% points. Its count includes its share of the bonds, so a formally empty shell has one too.", "What a shell has below the lowest energy that is counted, as in the 2s bands of N, O and F, is left out, so its count can be short.", "Energies are from the Fermi level, and states are counted down to −12 eV, or −17 for Bi 6s. A shell may have gaps between its marks, so its centre is a mean and needn't be a level. Weight in a distant band can pull a mark far out, and the centre too.", "Densities of states are of both spins, and are converged to about 5%, except beside narrow peaks and in dips. Those at the Fermi level are averaged over about 0.1 eV, so beside a steep edge they take in its tail.", "The rest of the states lies in shells that aren't named, such as most elements' outer s, or in no orbital, as between the atoms. Most metals' empty p shells aren't projected on, so their neighbours' counts and shares take in part of that weight.", "These states are calculated without spin–orbit coupling, which would split Bi 6p and Pt 5d."], "structure": {"origin_choice": 2, "cell": {"a": 8.732, "c": 5.926}, "sites": [["Bi", "8f", 0.0791, 0.9209, 0.25], ["Pt", "4c", 0.25, 0.25, 0.0816], ["O", "16g", 0.0456, 0.1386, 0.0867]], "relaxed_in": "r²SCAN", "starting_structure": "a calculated one from the Open Quantum Materials Database"}, "values": {"filled_shells": {"Bi 6s": {"electrons_per_atom": 1.7, "centre_eV": -11.13, "lower_mark_eV": -12.8, "upper_mark_eV": -4.6}, "Bi 6p": {"electrons_per_atom": 1.4, "centre_eV": -6.02, "lower_mark_eV": -8.0, "upper_mark_eV": -2.6}, "Pt 5d": {"electrons_per_atom": 8.3, "centre_eV": -3.62, "lower_mark_eV": -7.4, "upper_mark_eV": -1.7}, "O 2p": {"electrons_per_atom": 4.8, "centre_eV": -5.64, "lower_mark_eV": -7.8, "upper_mark_eV": -3.2}}, "states_at_the_fermi_level_per_eV_per_atom": 0.15, "mean_states_per_eV_per_atom_in_ranges_from_the_fermi_level": {"−1.5 to 0 eV": 0.058, "−0.3 to 0 eV": 0.1, "0 to 0.3 eV": 0.11, "0 to 1.5 eV": 0.32}, "shares_at_the_fermi_level_percent": {"Pt 5d": 56, "Bi 6p": 18, "O 2p": 12, "Bi 6s": 1, "the rest": 12}, "states_at_the_fermi_level_per_eV_per_atom_of_its_element": {"Bi 6s": 0.008, "Bi 6p": 0.097, "Pt 5d": 0.6, "O 2p": 0.033}}, "ground_state": {"method": "r²SCAN", "program": "our DFT code", "energy_above_hull_meV_per_atom": 27, "magnetic_order": "none"}, "notes_on_the_results": {"notes": ["Within 1.5 eV of the Fermi level the density of states, per eV and atom and averaged over about 0.1 eV, is highest (0.56) at the upper end of that range. Within 1.5 eV of the Fermi level it is lowest (0.040) at −1.00 eV."]}, "run_times": {"this_property": ["Our DFT code, r²SCAN single point with density of states (28 atoms, 96 k-points, 704-point k-mesh for the density of states): 54 s on 16 vCPUs (AMD EPYC)."]}}